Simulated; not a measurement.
{"material": "amorphous Si₉₃B₇ oxynitride with 79% N", "family": "silicate glasses and oxynitrides", "design": {"base": "Si", "second": "B", "second_percent": 7, "third": null, "third_percent": 0, "fourth": null, "fourth_percent": 0, "nitrogen": 79}, "nominal_atomic_percent": {"B": 2.91, "N": 46.2, "O": 12.28, "Si": 38.61}, "method": "One cell of this glass, which learned potentials quenched from the melt and DFT then relaxed. One cell's values scatter about the glass's. Springs kept the hot anions from pairing. So fast a quench leaves more disorder than a real glass has, and the composition may really crystallise or unmix. VASP then calculated the cells in r²SCAN+rVV10 at one k-point, without spin. A cell counts as relaxed if no force is over 0.15 eV/Å. A learned potential proposes how the ions follow a strain or a field, and directions in which it slides are pinned. That can leave one cell's modulus a fifth too high. The moduli are Voigt's averages, an upper bound. Neighbours are counted within 1.32 times the cation's usual distance to its three nearest anions, and their means are over the cations. The mean bond length averages each kind of bond's median. The formation energy is from the elements' crystals and molecules, whose runs had their own cutoff and k-meshes, with no correction. The electrons' responses are plain r²SCAN's. The spectrum is of independent electrons on a finer mesh, with the empty bands raised by HSE06's shift. Tauc's line is fitted where α is 30,000 to 200,000 per cm, and no gap is given where it ends well below the cells' lowest transitions. The index is at 633 nm, from ε∞ in a finite field, with that spectrum's dispersion.", "check_against_measurements": {"summary": "Against measurements on dense films and bulk glasses of oxides and oxynitrides, this method's mean error, and its root-mean-square error in a change, were: density 1% low and 5% (45 cases); Young's modulus 18% low and 21% (29 cases); index 1% high and 3% (34 cases); dielectric constant κ 3% low and 37% (76 cases); Tauc gap 13% low and 23% (31 cases, and 1 with no value). Over amorphous materials of all sorts, they were 1% high and 2% for 50 bond lengths, and 1% high and 13% for 53 coordination numbers. No formation energy or thermal conductivity was compared.", "properties": {"density": {"bar": "met", "least_change_taken_as_resolved": "12%"}, "Young's modulus": {"bar": "missed, with an error in a change of 21% (23% among films), against a bar of 11% and 64% for predicting no change", "least_change_taken_as_resolved": "26%"}, "refractive index": {"bar": "missed, with an error in a change of 4.1% among films, against a bar of 3.5% and 19% for predicting no change", "least_change_taken_as_resolved": "7%"}, "dielectric constant κ": {"bar": "missed, with an error in a change of 37% (45% among films), against a bar of 15% and 90% for predicting no change", "least_change_taken_as_resolved": "57%"}, "Tauc gap": {"bar": "missed, with an error in a change of 23%, against a bar of 9% and 39% for predicting no change", "least_change_taken_as_resolved": "26%"}, "mean bond length": {"bar": "missed, with an error in a change of 2.7% among films, against a bar of 2% and 22% for predicting no change", "least_change_taken_as_resolved": "4%"}, "mean coordination number": {"bar": "missed, with an error in a change of 13% (15% among films), against a bar of 10% and 69% for predicting no change", "least_change_taken_as_resolved": "17%"}}}, "atoms_in_the_cell": {"B": 3, "N": 47, "O": 12, "Si": 39}, "density_g_per_cm3": 2.913, "youngs_modulus_gpa": 211.609, "mean_coordination": 4.0, "mean_bond_length_angstrom": 1.708, "formation_energy_ev_per_atom": -1.373, "bulk_modulus_gpa": 147.95, "shear_modulus_gpa": 83.864, "failures": [], "structure_from_the_learned_potential": {"cubic_cell_side_angstrom": 10.411, "positions_angstrom": {"B": [[6.094, 9.584, 2.54], [8.344, 1.998, 9.92], [4.759, 0.317, 0.766]], "N": [[1.87, 9.648, 5.732], [1.37, 1.227, 9.644], [0.641, 4.158, 6.989], [1.463, 5.92, 2.006], [9.064, 1.656, 3.111], [3.794, 7.524, 1.877], [6.563, 2.025, 4.784], [3.312, 5.711, 10.127], [3.097, 0.713, 8.023], [10.019, 9.883, 4.091], [3.091, 7.647, 6.387], [8.539, 6.139, 3.641], [8.198, 0.921, 8.937], [7.027, 2.6, 10.153], [9.645, 10.291, 1.016], [7.585, 8.092, 10.289], [9.503, 2.49, 0.129], [3.691, 1.24, 0.553], [3.235, 3.705, 1.089], [3.962, 3.209, 8.877], [8.496, 4.956, 0.922], [1.164, 1.955, 1.845], [0.665, 5.945, 4.929], [6.229, 8.084, 2.88], [1.069, 9.123, 8.196], [3.708, 2.445, 6.034], [4.825, 10.038, 5.99], [7.237, 3.515, 2.528], [1.06, 6.678, 8.072], [7.178, 0.136, 2.715], [5.858, 5.015, 0.27], [5.939, 4.042, 6.897], [8.438, 2.654, 6.796], [2.246, 4.212, 4.345], [5.211, 7.622, 9.801], [9.311, 4.637, 8.688], [10.375, 7.685, 0.227], [0.871, 4.608, 10.093], [3.287, 5.067, 6.649], [8.152, 10.305, 6.357], [10.018, 7.93, 6.072], [10.151, 4.047, 3.141], [5.719, 0.09, 10.069], [1.169, 1.827, 4.563], [5.936, 1.344, 7.448], [4.772, 9.987, 1.996], [8.411, 5.392, 6.261]], "O": [[0.114, 0.974, 7.27], [2.498, 0.062, 3.367], [7.888, 8.311, 4.808], [3.855, 8.565, 4.019], [5.694, 6.631, 6.474], [3.63, 2.245, 3.242], [7.066, 6.051, 8.517], [6.448, 9.091, 7.952], [1.598, 8.707, 2.301], [4.509, 6.183, 4.343], [8.773, 8.437, 2.288], [2.304, 7.942, 10.379]], "Si": [[2.129, 4.945, 0.722], [6.502, 1.306, 9.146], [3.053, 1.725, 9.421], [1.252, 7.491, 1.359], [4.74, 7.323, 3.233], [7.788, 7.623, 3.339], [9.269, 4.098, 7.09], [9.626, 4.184, 10.279], [7.353, 1.908, 3.35], [6.778, 2.647, 6.253], [9.441, 6.424, 5.282], [0.151, 2.386, 3.239], [7.045, 3.92, 0.871], [4.244, 1.025, 6.815], [1.277, 8.114, 6.74], [8.609, 4.662, 2.68], [9.04, 8.668, 0.641], [6.575, 6.525, 9.96], [9.12, 9.222, 5.401], [4.297, 4.33, 10.238], [6.256, 8.949, 9.56], [1.367, 0.365, 8.151], [3.214, 9.218, 2.57], [4.213, 3.722, 7.145], [8.982, 10.4, 2.687], [2.902, 2.173, 1.792], [1.203, 0.095, 4.414], [0.574, 5.118, 8.462], [0.249, 1.29, 0.533], [1.703, 4.865, 5.856], [4.15, 6.378, 5.993], [3.467, 9.071, 5.576], [0.988, 7.853, 9.258], [8.914, 1.095, 7.36], [3.832, 7.214, 0.225], [6.446, 10.127, 6.716], [1.049, 5.102, 3.482], [6.809, 5.556, 7.0], [2.752, 2.607, 4.565]]}}, "structure_relaxed_by_dft": {"cubic_cell_side_angstrom": 10.408, "positions_angstrom": {"B": [[6.093, 9.575, 2.536], [8.338, 1.998, 9.923], [4.763, 0.318, 0.764]], "N": [[1.879, 9.671, 5.751], [1.371, 1.217, 9.638], [0.622, 4.169, 6.983], [1.458, 5.93, 2.009], [9.064, 1.645, 3.129], [3.793, 7.506, 1.883], [6.547, 2.006, 4.788], [3.303, 5.713, 10.118], [3.104, 0.717, 8.02], [10.036, 9.874, 4.09], [3.072, 7.635, 6.368], [8.537, 6.131, 3.633], [8.197, 0.935, 8.927], [7.012, 2.592, 10.162], [9.639, 10.294, 1.011], [7.595, 8.085, 10.283], [9.496, 2.5, 0.125], [3.697, 1.242, 0.553], [3.211, 3.703, 1.077], [3.96, 3.203, 8.871], [8.468, 4.975, 0.916], [1.161, 1.944, 1.843], [0.638, 5.929, 4.929], [6.228, 8.063, 2.881], [1.079, 9.123, 8.201], [3.703, 2.447, 6.029], [4.829, 10.028, 5.993], [7.249, 3.495, 2.528], [1.066, 6.682, 8.08], [7.179, 0.13, 2.723], [5.844, 5.008, 0.278], [5.926, 4.042, 6.889], [8.43, 2.653, 6.784], [2.254, 4.226, 4.341], [5.22, 7.614, 9.805], [9.297, 4.636, 8.682], [10.389, 7.694, 0.238], [0.849, 4.628, 10.095], [3.27, 5.061, 6.656], [8.157, 10.302, 6.353], [10.031, 7.927, 6.071], [10.151, 4.046, 3.122], [5.717, 0.085, 10.064], [1.178, 1.84, 4.551], [5.94, 1.349, 7.434], [4.778, 9.979, 1.988], [8.387, 5.398, 6.254]], "O": [[0.119, 0.973, 7.261], [2.524, 0.067, 3.39], [7.906, 8.298, 4.811], [3.867, 8.558, 4.025], [5.675, 6.641, 6.5], [3.638, 2.253, 3.231], [7.065, 6.029, 8.524], [6.457, 9.092, 7.949], [1.621, 8.735, 2.29], [4.515, 6.163, 4.355], [8.775, 8.44, 2.29], [2.324, 7.956, 10.372]], "Si": [[2.115, 4.952, 0.719], [6.496, 1.306, 9.14], [3.055, 1.723, 9.419], [1.272, 7.504, 1.366], [4.74, 7.298, 3.24], [7.788, 7.615, 3.337], [9.253, 4.103, 7.083], [9.605, 4.195, 10.274], [7.353, 1.894, 3.36], [6.766, 2.647, 6.252], [9.424, 6.436, 5.283], [0.155, 2.384, 3.235], [7.029, 3.912, 0.877], [4.244, 1.024, 6.802], [1.283, 8.102, 6.752], [8.605, 4.66, 2.675], [9.045, 8.668, 0.637], [6.587, 6.51, 9.972], [9.136, 9.221, 5.406], [4.28, 4.329, 10.23], [6.26, 8.943, 9.558], [1.379, 0.366, 8.136], [3.232, 9.225, 2.578], [4.202, 3.723, 7.145], [8.986, 10.389, 2.691], [2.898, 2.172, 1.786], [1.214, 0.108, 4.424], [0.562, 5.122, 8.456], [0.245, 1.296, 0.527], [1.692, 4.864, 5.852], [4.14, 6.367, 6.0], [3.463, 9.069, 5.578], [0.998, 7.861, 9.264], [8.916, 1.098, 7.352], [3.841, 7.206, 0.226], [6.452, 10.125, 6.708], [1.045, 5.107, 3.483], [6.796, 5.557, 7.002], [2.761, 2.621, 4.554]]}}, "run_times": ["melt and quench on the learned potential PET-MAD-S 1.6 (with VASP's single points, to correct its pressure), 6 runs (99 to 101 atoms): 4,645 to 6,589 s each on 4 vCPUs (AMD EPYC, Intel Xeon).", "r²SCAN+rVV10 relaxation in VASP, 6 runs (99 to 101 atoms): 243 to 451 s each on 16 vCPUs (AMD EPYC, Intel Xeon).", "r²SCAN response to a field in VASP, 4 runs (99 to 101 atoms): 443 to 979 s each on 16 vCPUs (AMD EPYC, Intel Xeon).", "r²SCAN+rVV10 force constants in VASP, 4 runs (99 to 101 atoms): 462 to 983 s each on 16 vCPUs (AMD EPYC, Intel Xeon).", "r²SCAN+rVV10 elastic constants in VASP, 6 runs (99 to 101 atoms): 533 to 922 s each on 16 vCPUs (AMD EPYC, Intel Xeon).", "HSE06 levels in VASP, 4 runs (99 to 101 atoms): 79 to 141 s each on 16 vCPUs (AMD EPYC, Intel Xeon).", "r²SCAN optical spectrum in VASP, 4 runs (99 to 101 atoms): 405 to 580 s each on 16 vCPUs (AMD EPYC, Intel Xeon)."]}